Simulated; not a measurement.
{"formula": "Ga2CrS4", "space_group": "P-1", "property": "magnetic ground state among collinear orders", "method": {"name": "r²SCAN+rVV10", "program": "dft", "known_error": "On insulators without a U in our tests, it told rightly whether a magnet has a net moment or is an antiferromagnet in 124 of 135, missed measured ordered moments by 0.4 μB on average, and gave an order to 9 of 22 that really have none."}, "notes": ["The moments are spins alone, and a site's is that within a sphere whose radius is about 0.4 of its atom's shortest bond.", "The crystal's structure is within 0.1 Å of space group C2/m."], "caution": "Some of these results are doubtful; see the notes after them.", "values": {"magnetic_order": "antiferromagnetic", "kind_of_order_is_decided_in_this_method": false, "net_moment_μB_per_formula_unit": 0.0, "site_moments_μB": {"Cr": [3.27, -3.27]}, "list_of_orders": [{"order": "the ground state's order (spins opposed in all of the Cr–Cr pairs at 3.61 Å, all at 3.66 Å, none at 3.69 Å and all at 12.23 Å)", "energy_meV_per_magnetic_atom": -26}, {"order": "spins opposed in all of the Cr–Cr pairs at 3.61 Å, all at 3.66 Å, none at 3.69 Å and none at 12.23 Å", "energy_meV_per_magnetic_atom": -25}, {"order": "spins opposed in all of the Cr–Cr pairs at 3.61 Å, none at 3.66 Å, all at 3.69 Å and none at 12.23 Å", "energy_meV_per_magnetic_atom": -19.0}, {"order": "spins opposed in none of the Cr–Cr pairs at 3.61 Å, all at 3.66 Å, all at 3.69 Å and all at 12.23 Å", "energy_meV_per_magnetic_atom": -18.8}, {"order": "parallel spins", "energy_meV_per_magnetic_atom": 0}]}, "structure": {"cell": {"a": 3.61, "b": 3.656, "c": 12.233, "alpha": 93.98, "beta": 90.05, "gamma": 119.01}, "sites": [["Ga", "2i", 0.3655, 0.73, 0.7122], ["Cr", "1a", 0, 0, 0], ["S", "2i", 0.3135, 0.6326, 0.3703], ["S", "2i", 0.3378, 0.6689, 0.8912]], "relaxed_in": "r²SCAN+rVV10", "starting_structure": "a calculated one from the Materials Project"}, "ground_state": {"method": "r²SCAN+rVV10", "program": "dft", "energy_above_hull_meV_per_atom": 62}, "notes_on_the_results": {"notes": ["By their coarse meshes of k-points, the list's energies can be several meV off.", "The crystal's relaxation began in space group P-3m1 with 7 atoms in the primitive cell, and didn't keep that symmetry.", "Learned potentials relaxed some other structures of this formula and put them higher, and DFT didn't calculate them, so one may still be lower.", "The magnetic order is undecided, since the states that were compared may fill their orbitals differently. The values are for the one that ends lowest. Spins are opposed in all of the Cr–Cr pairs at 3.61 Å and in all at 3.66 Å. The spins form alternating (1 −1 1) layers, 3.1 Å apart.", "This is the lowest state found from 17 collinear starts. The list's distances and energies, per Cr, are from rougher runs with fewer k-points, on one structure close to the final one. With the two compared states relaxed and with the full k-points, this state lies 23 meV per Cr below parallel spins. The list leaves out further states, from −0.6 up.", "The starting structure's symmetry leaves electrons in a partly filled degenerate level, so strains that split it were tried too, and led to this state. Parallel spins weren't found with it split alike, so the difference between the two isn't a coupling of spins alone.", "Calculated moments can open a gap as narrow as this crystal's in one that is really a metal, as r²SCAN's do in TaSe₂, though a real gap may also be wider."]}}